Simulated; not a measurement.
{"formula": "Ti2V4C3P3", "space_group": "C2/c", "property": "electric field gradients and quadrupole couplings", "method": {"name": "r²SCAN", "program": "dft", "known_error": "In our tests on 74 crystals, 83 quadrupole couplings of various elements lay typically 10% from the measured ones, and within 25% four times in five, though small ones can be far off."}, "notes": ["The gradients are for atoms at rest. Vzz is the tensor's principal value of largest size. A coupling is the size of eQVzz/h, for the isotope's tabulated quadrupole moment Q (Stone, IAEA, INDC(NDS)-0833, 2021). A site's number counts its element's sites in the structure's order."], "caution": "Some of these results are doubtful; see the notes after them.", "values": {"sites": {"Ti": {"Vzz_1e21_V_per_m2": -1.38, "asymmetry": 0.53, "isotope": "49Ti", "quadrupole_coupling_size_MHz": 8.23, "highest_NQR_line_MHz": 1.71}, "V1": {"Vzz_1e21_V_per_m2": -1.01, "asymmetry": 0.65, "Vzz_axis": "along b", "isotope": "51V", "quadrupole_coupling_size_MHz": 1.27, "highest_NQR_line_MHz": 0.259}, "V2": {"Vzz_1e21_V_per_m2": -1.02, "asymmetry": 0.64, "Vzz_axis": "at 26° to its shortest bond (to C)", "isotope": "51V", "quadrupole_coupling_size_MHz": 1.28, "highest_NQR_line_MHz": 0.263}, "C1": {"Vzz_1e21_V_per_m2": 0.33, "asymmetry": 0.12}, "C2": {"Vzz_1e21_V_per_m2": 0.36, "asymmetry": 0.15}, "P1": {"Vzz_1e21_V_per_m2": -3.23, "asymmetry": 0.97}, "P2": {"Vzz_1e21_V_per_m2": -3.26, "asymmetry": 0.94}}}, "structure": {"cell": {"a": 9.306, "b": 5.378, "c": 11.45, "beta": 105.7}, "sites": [["Ti", "8f", 0.0484, 0.0829, 0.8967], ["V", "8f", 0.1158, 0.4154, 0.0968], ["V", "8f", 0.2183, 0.4172, 0.4033], ["C", "4c", 0.25, 0.25, 0], ["C", "8f", 0.0842, 0.253, 0.5], ["P", "4e", 0, 0.5724, 0.25], ["P", "8f", 0.1722, 0.089, 0.2498]], "relaxed_in": "r²SCAN", "starting_structure": "a calculated one from the Open Quantum Materials Database"}, "ground_state": {"method": "r²SCAN", "program": "dft", "energy_above_hull_meV_per_atom": 0, "magnetic_order": "none"}, "notes_on_the_results": {"notes": ["By Löwdin's projections, V1's d orbitals hold 3.91 electrons, and dxy + dx²−y² − (dxz + dyz)/2 − dz² is −0.06, with z along the axis of Vzz; V2's d orbitals hold 3.90 electrons, and dxy + dx²−y² − (dxz + dyz)/2 − dz² is −0.06, with z along the axis of Vzz. These counts move charge from anions to cations, so they compare only between sites with like neighbours, and to about 0.03 electron. A positive imbalance makes Vzz more positive, but uneven p orbitals, which aren't counted, often outweigh it.", "At Ti, C1, C2, P1 and P2, a coarser mesh of k-points may change the gradient by up to a quarter, or by 0.04 × 10²¹ V/m² where it is small.", "Where the asymmetry is near 1, Vzz's sign and axis say little."]}, "run_times": {"this_property": ["r²SCAN single point with electric field gradients, 2 runs (24 atoms): 23 s (324 k-points) and 36 s (720 k-points) on 16 vCPUs (AMD EPYC).", "r²SCAN single point (24 atoms, 324 k-points): 32 s on 16 vCPUs (AMD EPYC).", "Together these used 24 vCPU-minutes."]}}